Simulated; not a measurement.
{"formula": "Y3Rh9Sn3B2", "space_group": "P-62m", "property": "electric field gradients and quadrupole couplings", "method": {"name": "r²SCAN", "program": "dft", "known_error": "In our tests on 74 crystals, 83 quadrupole couplings of various elements lay typically 10% from the measured ones, and within 25% four times in five, though small ones can be far off."}, "notes": ["The gradients are for atoms at rest. Vzz is the tensor's principal value of largest size. A coupling is the size of eQVzz/h, for the isotope's tabulated quadrupole moment Q (Stone, IAEA, INDC(NDS)-0833, 2021). A site's number counts its element's sites in the structure's order.", "Spin–orbit coupling is left out, which can move the gradients at and beside Sn. In our tests it moved some heavy elements' by next to nothing, and Bi's in Bi₂Se₃ by over half."], "caution": "Some of these results are doubtful; see the notes after them.", "structure": {"cell": {"a": 9.714, "c": 3.298}, "sites": [["Y", "3f", 0.4081, 0, 0], ["Rh", "3g", 0.1662, 0, 0.5], ["Rh", "6k", 0.1946, 0.7026, 0.5], ["Sn", "3f", 0.7541, 0, 0], ["B", "2c", "1/3", "2/3", 0]], "relaxed_in": "r²SCAN", "starting_structure": "a guess, made by putting other elements into another crystal's structure, and relaxing or resizing it with learned potentials"}, "values": {"sites": {"Y": {"Vzz_1e21_V_per_m2": 5.28, "asymmetry": 0.37}, "Rh1": {"Vzz_1e21_V_per_m2": 1.17, "asymmetry": 0.91}, "Rh2": {"Vzz_1e21_V_per_m2": -4.79, "asymmetry": 0.57}, "Sn": {"Vzz_1e21_V_per_m2": 8.43, "asymmetry": 0.49}, "B": {"Vzz_1e21_V_per_m2": -0.54, "asymmetry": 0.0, "Vzz_axis": "along c", "isotope": "11B", "quadrupole_coupling_size_MHz": 0.532, "highest_NQR_line_MHz": 0.266}}}, "ground_state": {"method": "r²SCAN", "program": "dft", "energy_above_hull_meV_per_atom": 0, "magnetic_order": "none"}, "notes_on_the_results": {"notes": ["By Löwdin's projections, B's p orbital along the axis of Vzz holds 0.88 electrons, and the two across it 0.82 each on average. These counts move charge from anions to cations, so they compare only between sites with like neighbours, and to about 0.03 electron. In our tests an imbalance of under 0.2 electron followed the gradient poorly.", "At Y, Rh1, Rh2 and Sn, a coarser mesh of k-points may change the gradient by up to a quarter, or by 0.04 × 10²¹ V/m² where it is small.", "Where the asymmetry is near 1, Vzz's sign and axis say little."]}, "run_times": {"this_property": ["r²SCAN single point with electric field gradients (17 atoms, 931 k-points): 25 s on 16 vCPUs (AMD EPYC).", "r²SCAN single point with electric field gradients (17 atoms, 375 k-points): 49 s on 4 vCPUs (AMD EPYC).", "r²SCAN single point (17 atoms, 375 k-points): 76 s on 4 vCPUs (AMD EPYC).", "Together these used 15 vCPU-minutes."]}}